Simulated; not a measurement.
{"formula": "Ge(BF4)2", "space_group": "C2", "property": "second-order optical susceptibility", "method": {"name": "r²SCAN perturbation theory to third order, for the electrons at low frequency with the ions held, on the structure from r²SCAN+rVV10", "program": "The DFT code, with our own scripts for the figures over directions", "known_error": "In our tests on 17 crystals with gaps over 1.5 eV in r²SCAN, a main entry was typically 15% from the one measured with infrared light and at worst 3 times it, in NaNO₂, and small entries were far rougher."}, "notes": ["The response has local fields but no excitons, and keeps r²SCAN's own gap, which is about 6.4 eV on its k-mesh, though a mesh can miss the band edges.", "d is half of χ⁽²⁾, in Voigt's notation with x along a, y along b and z normal to both. Symmetry, and Kleinman's at low frequency, gives the entries that aren't listed, and all change sign in the inverted crystal.", "A powder's d is Kurtz and Perry's root mean square over orientations, which ignores phase matching. The largest d is a size, without its sign.", "Miller's ratio is the powder's d over the cube of the mean linear susceptibility.", "The remaining notes are on the crystal's structure and ground state.", "The gap of a halide in r²SCAN+rVV10 is typically 25 to 35% too narrow, by our tests."], "structure": {"cell": {"a": 9.132, "b": 5.015, "c": 6.019, "beta": 112.21}, "sites": [["Ge", "2a", 0, 0, 0], ["B", "4c", 0.1973, 0.8234, 0.6903], ["F", "4c", 0.1269, 0.3123, 0.1818], ["F", "4c", 0.1367, 0.603, 0.7552], ["F", "4c", 0.1498, 0.0577, 0.7763], ["F", "4c", 0.1666, 0.8443, 0.4509]], "relaxed_in": "r²SCAN+rVV10", "starting_structure": "a guess, made by putting other elements into another crystal's structure, and relaxing or resizing it with learned potentials"}, "values": {"powder_d_pm_per_V": 0.5, "largest_d_with_pump_and_harmonic_polarised_alike_pm_per_V": 0.69, "light_polarised_for_that_d": "at θ = 46° from z and φ = 132° from x", "d_pm_per_V": {"d14": 0.52, "d22": 0.36, "d23": -0.3, "d16": 0.11}, "refractive_indices_for_light_polarised": {"along b": 1.45, "at θ = 30° from z and φ = 0° from x": 1.501, "at θ = 60° from z and φ = 180° from x": 1.52}, "miller_ratio_pm_per_V": 0.271}, "ground_state": {"method": "r²SCAN+rVV10", "program": "dft", "energy_above_hull_meV_per_atom": 1, "magnetic_order": "none"}, "run_times": {"this_property": ["r²SCAN DFPT Raman tensors and χ⁽²⁾ with their ground state (11 atoms, 3×3×3 k-mesh, 4×4×4 k-mesh for the density and further k-points of its own for the field's response): 27 s on 16 vCPUs (Intel Xeon)."]}}